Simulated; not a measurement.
{"formula": "ThPd", "space_group": "Pnma", "property": "electric field gradients and quadrupole couplings", "method": {"name": "r²SCAN", "program": "our DFT code", "known_error": "In our tests on 74 crystals, 83 quadrupole couplings of various elements lay typically 10% from the measured ones, and within 25% four times in five, though small ones can be far off."}, "notes": ["The gradients are for atoms at rest. Vzz is the tensor's principal value of largest size. A coupling is the size of eQVzz/h, for the isotope's tabulated quadrupole moment Q (Stone, IAEA, INDC(NDS)-0833, 2021).", "Spin–orbit coupling is left out, which can move the gradients at and beside Th. In our tests it moved some heavy elements' by next to nothing, and Bi's in Bi₂Se₃ by over half.", "The gradient at Pd is what is left of large parts that cancel. In our repeats of gradients over 0.3 × 10²¹ V/m² that passed our other checks, our DFT code's and VASP's sizes differed by over a quarter at 3 of 36 sites of Pd and 12 of 55 of Pt.", "We haven't compared a gradient at Th with measurement, so the known error doesn't cover it."], "caution": "Some of these results are doubtful; see the notes after them.", "values": {"sites": {"Th": {"Vzz_1e21_V_per_m2": 21.6, "asymmetry": 0.09, "isotope": "229Th", "quadrupole_coupling_size_MHz": 1624, "highest_NQR_line_MHz": 486}, "Pd": {"Vzz_1e21_V_per_m2": 7.23, "asymmetry": 0.21, "Vzz_axis": "at 89° to its shortest bond (to Pd)", "isotope": "105Pd", "quadrupole_coupling_size_MHz": 115, "highest_NQR_line_MHz": 34.3}}}, "structure": {"cell": {"a": 7.313, "b": 4.562, "c": 5.856}, "sites": [["Th", "4c", 0.1804, 0.25, 0.1396], ["Pd", "4c", 0.0477, 0.25, 0.6492]], "relaxed_in": "r²SCAN", "starting_structure": "a measured one from the Crystallography Open Database"}, "ground_state": {"method": "r²SCAN", "program": "our DFT code", "energy_above_hull_meV_per_atom": 0, "magnetic_order": "none"}, "notes_on_the_results": {"notes": ["By Löwdin's projections, Pd's d orbitals hold 9.16 electrons, and dxy + dx²−y² − (dxz + dyz)/2 − dz² is −0.03, with z along the axis of Vzz. These counts move charge from anions to cations, so they compare only between sites with like neighbours, and to about 0.03 electron. A positive imbalance makes Vzz more positive, but uneven p orbitals, which aren't counted, often outweigh it.", "At Th, a coarser mesh of k-points may change the gradient by up to a quarter, or by 0.04 × 10²¹ V/m² where it is small."]}, "run_times": {"this_property": ["Our DFT code, r²SCAN single point with electric field gradients, 2 runs (8 atoms): 15 s (960 k-points) and 24 s (1,920 k-points) on 16 vCPUs (AMD EPYC).", "Our DFT code, r²SCAN single point (8 atoms, 480 k-points): 36 s on 4 vCPUs (AMD EPYC).", "Together these used 13 vCPU-minutes."]}}